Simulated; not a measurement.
{"material": "amorphous Al₆₈Hf₃₂ oxide", "nominal_atomic_percent": {"Al": 25.56, "Hf": 12.03, "O": 62.41}, "how_its_cells_were_made": "The learned potential PET-MAD-S 1.6 cooled 6 melts of about 100 atoms (starting temperature 3800 to 4400 K) at 83 to 98 K/ps, with its pressure corrected to DFT's, to 45% of their starting temperature, and then to 300 K in a few ps. VASP, in r²SCAN+rVV10 without spin, then relaxed each glass's atoms and volume at 0 K. Springs kept the hot anions from pairing. So fast a quench leaves more disorder than a real glass has, and the composition may really crystallise or unmix.", "cells": 6, "density": {"method": "The volume that VASP's r²SCAN+rVV10 gave after the learned potential's quench.", "known_error": "It was 4% from the measured density (root mean square) in 45 oxide glasses and dense films.", "g_per_cm3": 5.66}, "thermal_conductivity": {"method": "Calculated by the harmonic theory of Allen and Feldman, in r²SCAN+rVV10 without spin, by our plane-wave PAW DFT code. That relaxed each cell's atoms again at its volume, to 0.003 eV/Å, and found its force constants by perturbation theory, at 500 eV and Γ. They were interpolated to 4×4×4 wavevectors, with the long-ranged forces of the Born charges. A mode's diffusivity sums its couplings to the others by the heat flux, and we gave that sum's delta function a Gaussian's standard deviation of 1.4 to 1.5 meV, which is four spacings of the lower half of the modes. The modes have Bose–Einstein statistics, and the structure is frozen at every temperature. Anharmonicity, the long free paths of sound waves, any electrons' heat and a film's interfaces are left out.", "known_error": "It usually reads low, and it failed its check on films. For about 55 bulk oxide glasses at room temperature, it gave a median 0.8 of the measured value, and 0.65 to 1.1 for eight in ten. About a quarter of those were measured as diffusivities, which we multiplied by our own heat capacities. For 19 oxide and nitride films the median was 0.8 too, but that range was 0.5 to 1.6, and it predicted the changes between one laboratory's films no better than assuming none. In–Zn and In–Ga–Zn oxides read 0.45 to 0.75, and no oxide of Hf or Zr could be checked. Other temperatures are nearly unchecked, and the cold values can be much lower still, as Si₃N₄'s was at 100 K.", "numerical_tests": "In tests on three to fourteen oxide cells each, other k-points, a higher cutoff or HSE06 moved the value at 300 K by under 2%. Twice the atoms moved Al₂O₃'s by 2%, and SiO₂'s by −1 ± 8%. VASP's force constants, with our own sum, agreed within 3% in two cells.", "at_300_k_w_per_m_k": 1.01, "its_standard_error_over_the_cells": 0.02, "by_cell_at_300_k_w_per_m_k": {"1": 0.973, "2": 1.11, "3": 0.992, "4": 0.939, "5": 1.06, "6": 0.996}, "thermal_diffusivity_at_300_k_mm2_per_s": 0.402, "by_temperature_w_per_m_k": {"100 K": 0.389, "150 K": 0.604, "200 K": 0.779, "250 K": 0.912, "300 K": 1.01, "400 K": 1.14, "500 K": 1.21, "600 K": 1.26}}, "minimum_thermal_conductivity": {"method": "Cahill and Pohl's formula, for comparison, with the speeds of sound from Voigt's averages of VASP's r²SCAN+rVV10 elastic constants. For those a learned potential proposed how the ions follow a strain.", "known_error": "For about 75 oxides and nitrides, the value at 300 K was a median 1.0 times the measured one, and 0.7 to 1.6 for eight in ten. Such cells' Young's moduli average about a fifth under the measured ones, so the speeds are probably a tenth low.", "longitudinal_and_transverse_speeds_km_per_s": [6.11, 3.28], "at_300_k_w_per_m_k": 1.2, "at_high_temperature_w_per_m_k": 1.4}, "thermodynamics": {"method": "Our harmonic sums over the same r²SCAN+rVV10 modes of our DFT code, at constant volume.", "known_error": "They weren't checked against measurements. They leave out anharmonicity, expansion, the glass transition and the configurational entropy.", "heat_capacity_j_per_g_k": {"100 K": 0.148, "150 K": 0.243, "200 K": 0.326, "250 K": 0.393, "300 K": 0.445, "400 K": 0.514, "500 K": 0.556, "600 K": 0.582}, "vibrational_entropy_at_300_k_j_per_k_and_mole_of_atoms": 15.6, "zero_point_energy_mev_per_atom": 82.8}, "vibrations": {"method": "Our sums over the same harmonic r²SCAN+rVV10 modes and Allen–Feldman diffusivities of our DFT code, with the cells pooled. A participation ratio is 1 where all atoms share a mode's energy equally.", "known_error": "They weren't checked against measurements. In four cells of various glasses, VASP's wavenumbers agreed within about 5 cm⁻¹ (root mean square). So small a cell describes the lowest band poorly, and overstates a localised mode's participation ratio.", "columns": ["per cent of the modes", "their mean diffusivity in mm²/s", "per cent of the conductivity at 300 K", "their mean participation ratio at Γ", "per cent of the infrared intensity at Γ, by the Born charges of every cell"], "by_wavenumber_per_cm": {"0 to 100": [5.4, 0.635, 12.4, 0.14, 0.7], "100 to 200": [12.7, 0.403, 17.8, 0.28, 3.4], "200 to 300": [14.2, 0.438, 20.0, 0.44, 7.6], "300 to 400": [14.1, 0.425, 17.4, 0.44, 12.5], "400 to 500": [13.2, 0.389, 13.0, 0.41, 16.5], "500 to 600": [12.5, 0.342, 9.1, 0.38, 20.3], "600 to 700": [9.8, 0.286, 4.8, 0.33, 16.7], "700 to 800": [9.2, 0.257, 3.3, 0.26, 12.9], "800 to 900": [6.7, 0.252, 1.8, 0.19, 6.8], "900 to 1000": [2.1, 0.186, 0.3, 0.08, 2.4], "1000 to 1100": [0.1, 0.138, 0.0, 0.03, 0.2]}}, "dielectric_response": {"method": "Perturbation theory in r²SCAN+rVV10 by our DFT code, on a shifted 2×2×2 mesh, with the ions' part from the harmonic modes at Γ. One soft mode can dominate that part in a cell, so these are medians over every cell.", "known_error": "These weren't themselves checked against measurements. In 356 oxide cells both constants were a median 2% above those of a method in VASP, whose static constant erred by about 25% against measured oxides. That one was 1.6 to 1.8 times too high for five of nine films with much La or Zr, and only 0.4 to 0.6 of the four highest measured constants, those of Nb₂O₅, SrTa₂O₆, LaLuO₃ and a bismuth borate.", "electronic_dielectric_constant": 3.36, "static_dielectric_constant": 12.7, "mean_born_charges_e": {"Al": 2.89, "Hf": 4.64, "O": -2.08}}, "run_times": ["r²SCAN+rVV10 relaxation, perturbation theory with a field and Allen–Feldman sums in our DFT code, 6 runs (96 to 101 atoms): 399 to 511 s each on 16 vCPUs (AMD EPYC)."]}